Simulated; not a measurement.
{"formula": "Mg2RuH6", "space_group": "Fm-3m", "property": "band gap", "method": {"name": "HSE06, without phonons or spin–orbit coupling, but for the values that name the coupling", "program": "dft"}, "notes": ["If this gap lies between the filled and the empty d levels of Ru, excitations within that shell can absorb light far below it."], "values": {"band_gap_eV": 4.53, "gap_type": "direct", "valence_top_at": "X", "conduction_bottom_at": "X", "least_direct_gap_eV": 4.53, "band_gap_with_spin_orbit_eV": 4.47}, "structure": {"cell": {"a": 6.605}, "sites": [["Mg", "8c", 0.25, 0.25, 0.25], ["Ru", "4a", 0, 0, 0], ["H", "24e", 0.2526, 0, 0]], "relaxed_in": "r²SCAN", "starting_structure": "a calculated one from the Materials Project"}, "ground_state": {"method": "r²SCAN", "program": "dft", "energy_above_hull_meV_per_atom": 0, "band_gap_eV": 3.51, "magnetic_order": "none"}, "notes_on_the_results": {"notes": ["The valence bands are as high at W, to within 0.01 eV.", "The gap with spin–orbit coupling is HSE06's, less the 0.06 eV that the coupling takes from the gap in r²SCAN on this structure."], "on_the_method": {"known_error": "In our tests on 13 compounds of Ru, Rh or Os without moments, to which it gave under 2.3 eV, HSE06's gap was always wider than the measured one, by 0.35 eV on average."}}, "run_times": {"this_property": ["HSE06 single point with band energies (9 atoms, 4×4×4 k-mesh, bands at 1 k-point): 8 s on 16 vCPUs (AMD EPYC).", "r²SCAN+SOC single point with band energies (9 atoms, 5×5×5 k-mesh, with a search for the band edges over many further k-points): 5 s on 16 vCPUs (AMD EPYC).", "Together these used 3.5 vCPU-minutes.", "Of these, the runs added for a study of the band edges with spin–orbit coupling (methods run: r²SCAN+SOC) used 80 vCPU-seconds.", "A calculation may also rest on runs that weren't added for it."]}}